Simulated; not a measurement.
{"series": "Ions by the loss of OEt from SiMe₄₋ₙ(OEt)ₙ, in the gas", "what_changes": "the number of Me ligands that OEt replaces, n", "about": "These values are gathered from the members' own records, and the series may have further members that aren't given here. A pair of members is compared in the methods that have both. The methods disagree on it if two put it in opposite orders, each by more than any stated margin, and it's otherwise too close to tell if one is within that margin. Signs are counted likewise. A percentage is null where the mean size is within the margin. Agreement between methods doesn't show that they're right.", "quantities": [{"quantity": "the threshold at 0 K of dissociative attachment, with the electron on what is lost, in eV", "methods_and_checks": ["A threshold is the least energy that an electron has to bring for the parts at rest, with no barrier or resonance calculated, and a negative one means that the step gives out energy. Single points in PySCF, in a triple-zeta basis with diffuse functions (quadruple zeta for CCSD(T)), on ωB97X-D3(BJ) structures, with a shared spin–orbit shift and, unless the value is vertical, zero-point energy. A member may never have been made. Each ion has the lowest form that any start reached. Other isomers weren't searched for, and may lie lower. Thresholds of attachment aren't checked against measurements."], "members": [{"member": "e⁻ + SiMe3(OEt) → SiMe3 + OEt⁻", "ωB97M-V": 3.51, "PBE0-D3(BJ)": 3.26, "r²SCAN-D4": 3.19, "B2GP-PLYP-D3(BJ)": 3.42, "CCSD(T)": 3.46}, {"member": "e⁻ + SiMe2(OEt)2 → SiMe2(OEt) + OEt⁻", "ωB97M-V": 3.65, "PBE0-D3(BJ)": 3.39, "r²SCAN-D4": 3.32, "B2GP-PLYP-D3(BJ)": 3.55, "CCSD(T)": 3.61}, {"member": "e⁻ + SiMe(OEt)3 → SiMe(OEt)2 + OEt⁻", "ωB97M-V": 3.72, "PBE0-D3(BJ)": 3.45, "r²SCAN-D4": 3.37, "B2GP-PLYP-D3(BJ)": 3.61}, {"member": "e⁻ + Si(OEt)4 → Si(OEt)3 + OEt⁻", "ωB97M-V": 3.82, "PBE0-D3(BJ)": 3.55, "r²SCAN-D4": 3.45, "B2GP-PLYP-D3(BJ)": 3.71}], "agreement": {"margin": 0.05, "all methods": {"on_each_member's_sign": {"agree": 4, "disagree": 0}, "on_each_pair's_order": {"agree": 5, "disagree": 0, "too_close_to_tell": 1}}, "PBE0-D3(BJ) against ωB97M-V": {"on_each_member's_sign": {"agree": 4, "disagree": 0}, "on_each_pair's_order": {"agree": 6, "disagree": 0}, "mean_difference": -0.262, "mean_absolute_difference_as_percent_of_the_mean_size": 7.1, "mean_absolute_difference_in_changes_between_members_as_percent_of_their_mean_size": 7.0}, "r²SCAN-D4 against ωB97M-V": {"on_each_member's_sign": {"agree": 4, "disagree": 0}, "on_each_pair's_order": {"agree": 5, "disagree": 0, "too_close_to_tell": 1}, "mean_difference": -0.342, "mean_absolute_difference_as_percent_of_the_mean_size": 9.3, "mean_absolute_difference_in_changes_between_members_as_percent_of_their_mean_size": 17.0}, "B2GP-PLYP-D3(BJ) against ωB97M-V": {"on_each_member's_sign": {"agree": 4, "disagree": 0}, "on_each_pair's_order": {"agree": 6, "disagree": 0}, "mean_difference": -0.103, "mean_absolute_difference_as_percent_of_the_mean_size": 2.8, "mean_absolute_difference_in_changes_between_members_as_percent_of_their_mean_size": 7.0}, "CCSD(T) against ωB97M-V": {"on_each_member's_sign": {"agree": 2, "disagree": 0}, "on_each_pair's_order": {"agree": 1, "disagree": 0}, "mean_difference": -0.045, "mean_absolute_difference_as_percent_of_the_mean_size": 1.3, "mean_absolute_difference_in_changes_between_members_as_percent_of_their_mean_size": 7.1}}}, {"quantity": "the threshold at 0 K of dissociative ionisation, in eV", "methods_and_checks": ["A threshold is the least energy that an electron has to bring for the parts at rest, with no barrier or resonance calculated, and a negative one means that the step gives out energy. Single points in PySCF, in a triple-zeta basis with diffuse functions (quadruple zeta for CCSD(T)), on ωB97X-D3(BJ) structures, with a shared spin–orbit shift and, unless the value is vertical, zero-point energy. A member may never have been made. Each ion has the lowest form that any start reached. Other isomers weren't searched for, and may lie lower. The check that follows covers only the members that are marked as within it. On 16 measured thresholds of dissociative ionisation (of halomethanes, three hydrides and three carbonyls), ωB97M-V is off by a mean of 0.25 eV (2.1%), which passes the limit of 3% that was set beforehand, as do its trends."], "members": [{"member": "e⁻ + SiMe3(OEt) → SiMe3⁺ + OEt + 2 e⁻", "note": "OEt keeps 1 imaginary mode, of up to 64i cm⁻¹, which pushing the atoms that way didn't remove.", "ωB97M-V": 11.1, "PBE0-D3(BJ)": 10.95, "r²SCAN-D4": 10.98, "B2GP-PLYP-D3(BJ)": 11.19, "CCSD(T)": 11.37}, {"member": "e⁻ + SiMe2(OEt)2 → SiMe2(OEt)⁺ + OEt + 2 e⁻", "note": "OEt keeps 1 imaginary mode, of up to 64i cm⁻¹, which pushing the atoms that way didn't remove.", "ωB97M-V": 10.95, "PBE0-D3(BJ)": 10.79, "r²SCAN-D4": 10.8, "B2GP-PLYP-D3(BJ)": 10.99, "CCSD(T)": 11.18}, {"member": "e⁻ + SiMe(OEt)3 → SiMe(OEt)2⁺ + OEt + 2 e⁻", "note": "OEt keeps 1 imaginary mode, of up to 64i cm⁻¹, which pushing the atoms that way didn't remove.", "ωB97M-V": 10.88, "PBE0-D3(BJ)": 10.72, "r²SCAN-D4": 10.73, "B2GP-PLYP-D3(BJ)": 10.9}, {"member": "e⁻ + Si(OEt)4 → Si(OEt)3⁺ + OEt + 2 e⁻", "note": "OEt keeps 1 imaginary mode, of up to 64i cm⁻¹, which pushing the atoms that way didn't remove.", "ωB97M-V": 11.04, "PBE0-D3(BJ)": 10.89, "r²SCAN-D4": 10.86, "B2GP-PLYP-D3(BJ)": 11.03}], "agreement": {"margin": 0.05, "all methods": {"on_each_member's_sign": {"agree": 4, "disagree": 0}, "on_each_pair's_order": {"agree": 5, "disagree": 0, "too_close_to_tell": 1}}, "PBE0-D3(BJ) against ωB97M-V": {"on_each_member's_sign": {"agree": 4, "disagree": 0}, "on_each_pair's_order": {"agree": 6, "disagree": 0}, "mean_difference": -0.155, "mean_absolute_difference_as_percent_of_the_mean_size": 1.4, "mean_absolute_difference_in_changes_between_members_as_percent_of_their_mean_size": 5.3}, "r²SCAN-D4 against ωB97M-V": {"on_each_member's_sign": {"agree": 4, "disagree": 0}, "on_each_pair's_order": {"agree": 6, "disagree": 0}, "mean_difference": -0.15, "mean_absolute_difference_as_percent_of_the_mean_size": 1.4, "mean_absolute_difference_in_changes_between_members_as_percent_of_their_mean_size": 24.0}, "B2GP-PLYP-D3(BJ) against ωB97M-V": {"on_each_member's_sign": {"agree": 4, "disagree": 0}, "on_each_pair's_order": {"agree": 5, "disagree": 0, "too_close_to_tell": 1}, "mean_difference": 0.035, "mean_absolute_difference_as_percent_of_the_mean_size": 0.4, "mean_absolute_difference_in_changes_between_members_as_percent_of_their_mean_size": 42.7}, "CCSD(T) against ωB97M-V": {"on_each_member's_sign": {"agree": 2, "disagree": 0}, "on_each_pair's_order": {"agree": 1, "disagree": 0}, "mean_difference": 0.25, "mean_absolute_difference_as_percent_of_the_mean_size": 2.3, "mean_absolute_difference_in_changes_between_members_as_percent_of_their_mean_size": 26.7}}}, {"quantity": "the threshold at 0 K of dissociative attachment, with the electron on what remains, in eV", "methods_and_checks": ["A threshold is the least energy that an electron has to bring for the parts at rest, with no barrier or resonance calculated, and a negative one means that the step gives out energy. Single points in PySCF, in a triple-zeta basis with diffuse functions (quadruple zeta for CCSD(T)), on ωB97X-D3(BJ) structures, with a shared spin–orbit shift and, unless the value is vertical, zero-point energy. A member may never have been made. Each ion has the lowest form that any start reached. Other isomers weren't searched for, and may lie lower. Thresholds of attachment aren't checked against measurements."], "members": [{"member": "e⁻ + SiMe3(OEt) → SiMe3⁻ + OEt", "note": "OEt keeps 1 imaginary mode, of up to 64i cm⁻¹, which pushing the atoms that way didn't remove.", "ωB97M-V": 4.13, "PBE0-D3(BJ)": 4.0, "r²SCAN-D4": 4.0, "B2GP-PLYP-D3(BJ)": 4.25, "CCSD(T)": 4.2}, {"member": "e⁻ + SiMe2(OEt)2 → SiMe2(OEt)⁻ + OEt", "note": "OEt keeps 1 imaginary mode, of up to 64i cm⁻¹, which pushing the atoms that way didn't remove.", "ωB97M-V": 4.16, "PBE0-D3(BJ)": 4.02, "r²SCAN-D4": 4.02, "B2GP-PLYP-D3(BJ)": 4.29, "CCSD(T)": 4.25}, {"member": "e⁻ + SiMe(OEt)3 → SiMe(OEt)2⁻ + OEt", "note": "OEt keeps 1 imaginary mode, of up to 64i cm⁻¹, which pushing the atoms that way didn't remove.", "ωB97M-V": 3.99, "PBE0-D3(BJ)": 3.88, "r²SCAN-D4": 3.89, "B2GP-PLYP-D3(BJ)": 4.16}, {"member": "e⁻ + Si(OEt)4 → Si(OEt)3⁻ + OEt", "note": "OEt keeps 1 imaginary mode, of up to 64i cm⁻¹, which pushing the atoms that way didn't remove.", "ωB97M-V": 3.77, "PBE0-D3(BJ)": 3.67, "r²SCAN-D4": 3.67, "B2GP-PLYP-D3(BJ)": 3.97}], "agreement": {"margin": 0.05, "all methods": {"on_each_member's_sign": {"agree": 4, "disagree": 0}, "on_each_pair's_order": {"agree": 5, "disagree": 0, "too_close_to_tell": 1}}, "PBE0-D3(BJ) against ωB97M-V": {"on_each_member's_sign": {"agree": 4, "disagree": 0}, "on_each_pair's_order": {"agree": 5, "disagree": 0, "too_close_to_tell": 1}, "mean_difference": -0.12, "mean_absolute_difference_as_percent_of_the_mean_size": 3.0, "mean_absolute_difference_in_changes_between_members_as_percent_of_their_mean_size": 10.7}, "r²SCAN-D4 against ωB97M-V": {"on_each_member's_sign": {"agree": 4, "disagree": 0}, "on_each_pair's_order": {"agree": 5, "disagree": 0, "too_close_to_tell": 1}, "mean_difference": -0.118, "mean_absolute_difference_as_percent_of_the_mean_size": 2.9, "mean_absolute_difference_in_changes_between_members_as_percent_of_their_mean_size": 11.5}, "B2GP-PLYP-D3(BJ) against ωB97M-V": {"on_each_member's_sign": {"agree": 4, "disagree": 0}, "on_each_pair's_order": {"agree": 5, "disagree": 0, "too_close_to_tell": 1}, "mean_difference": 0.155, "mean_absolute_difference_as_percent_of_the_mean_size": 3.9, "mean_absolute_difference_in_changes_between_members_as_percent_of_their_mean_size": 21.4}, "CCSD(T) against ωB97M-V": {"on_each_member's_sign": {"agree": 2, "disagree": 0}, "on_each_pair's_order": {"agree": 0, "disagree": 0, "too_close_to_tell": 1}, "mean_difference": 0.08, "mean_absolute_difference_as_percent_of_the_mean_size": 1.9, "mean_absolute_difference_in_changes_between_members_as_percent_of_their_mean_size": null}}}]}